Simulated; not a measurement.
{"material": "Rh₂Ge on β-Ga₂O₃(100)", "family": "contacts to zinc oxide and gallium oxide", "design": {"semiconductor": "beta-Ga2O3", "face": "(100)", "contact": "Rh2Ge"}, "name": "Rh₂Ge on β-Ga₂O₃(100)", "semiconductor": "beta-Ga2O3", "semiconductor_face": "(100)", "contact": "Rh2Ge", "contact_structure": "Co₂Si type", "contact_space_group": "Pnma", "spin": "none, so any magnetic order is left out", "terminating_element": null, "segregated_element": null, "method": "Periodic cells of alternating semiconductor and contact, each with two interfaces and its own orientation of the contact, which takes the strain. The learned potential PET-MAD chose each cell's endings and arrangement. The DFT code then relaxed all but the semiconductor's middle in r²SCAN (PAW, 480 eV). A barrier joins r²SCAN's Fermi level to the bulk's HSE06 band edges through the electrostatic potential in that middle. It and the interface energy are means of the cell's two interfaces. The interface energy is against the bulk semiconductor and the strained contact, whose strain energy is the learned potential's, at the chemical potentials given, which are in the middle of any range that is left free, and against the pure element for any added atoms. That with no reservoir has each cell at the potentials that favour it least, of those that the two crystals allow. A relaxation has settled once its forces are under 0.12 eV/Å and the next step promises under 0.03 eV, or once they are under 0.35 eV/Å and two steps have gained under 0.03 eV.", "check_against_measurements": {"summary": "This method failed its comparison with measurements on such contacts. Against published electron barriers of 28 contacts on ZnO and β-Ga₂O₃, it was 0.57 eV off (root mean square), and 0.28 eV too low on average. The difference between two contacts was 0.75 eV off, which is worse than the 0.25 eV of predicting none, as it makes barriers vary with the metal far more than measured ones do. Compounds and interface energies are unchecked. That comparison came before the search was made to favour stoichiometric faces, and a rerun of most of its cases was still worse than predicting none. The calculated gaps of ZnO and β-Ga₂O₃ are only 2.50 and 4.19 eV, against a measured 3.35 (as quoted in Allen's thesis, University of Canterbury, 2008) and 4.88 (as quoted by Mock et al., Physical Review B 96, 245205, 2017), so hole barriers are probably too low. So these values are this method's, and aren't known to be a real contact's.", "properties": {}}, "notes": ["with one cell, the barrier is that of the arrangement found, and another search could give a different one", "every interface is clean and at 0 K; the search lets the outer 3 to 4 Å of each crystal mix, which for a reactive metal can take up most or all of the contact, as that may be only 11 Å thick", "the search is short and can miss the lowest arrangement, and the barriers have no image lowering or band bending", "the k-mesh is shifted to leave out the zone's centre, so states at a band's very edge aren't sampled; a negative barrier means that the Fermi level lies in the band, and its size is rough", "in choosing the cells, any more or less O than a stoichiometric face has was priced at whichever end of the semiconductor's range of chemical potentials favours it least"], "caution": "Some of these results are doubtful; see the notes after them.", "electron_barrier_eV": 0.47, "hole_barrier_eV": 3.72, "hse06_band_gap_eV": 4.19, "interface_energy_J_per_m2": 1.87, "interface_energy_with_no_reservoir_J_per_m2": 2.15, "values_are": "means over the cells", "cells_without_a_result": 0, "barrier_standard_error_eV": 0.27, "barrier_standard_error_is": "from the 0.27 eV by which such a contact's cells usually scatter", "chemical_potentials_against_the_elements_eV": {"Ga": -2.61, "O": -1.74, "Rh": -0.35, "Ge": -0.7}, "cells": [{"contact_face": "(001)", "contact_strains_percent": [5.8, 1.0], "area_angstrom2": 70.6, "formula": "Ga64Ge24O96Rh41", "electron_barrier_eV": 0.47, "hole_barrier_eV": 3.72, "interface_energy_J_per_m2": 1.87, "rough_electron_barriers_at_the_semiconductors_upper_and_lower_faces_from_the_field_in_its_middle_eV": [0.3, 0.64], "k_mesh": [6, 2, 1], "largest_force_eV_per_angstrom": 0.049, "relaxation_settled": true, "thickest_mixed_layer_angstrom": 0.0, "contact_atoms": 65, "contact_atoms_over_3.6_angstrom_from_the_semiconductors": 54, "structure_from_the_learned_potential": {"lattice_angstrom": [[0.0, 5.808, 0.0], [-12.153, 0.0, 0.0], [2.131, -2.257, 38.629]], "species": ["Rh", "Rh", "Rh", "Rh", "Rh", "Rh", "Ge", "Ge", "Ge", "Rh", "Rh", "Rh", "Ge", "Rh", "Rh", "Ge", "Ge", "Rh", "O", "O", "O", "O", "O", "Ga", "Ga", "O", "O", "O", "Ga", "Ga", "Ga", "Ga", "Ga", "Ga", "O", "O", "O", "O", "O", "O", "O", "O", "Ga", "Ga", "Ga", "Ga", "Ga", "Ga", "Ga", "Ga", "O", "O", "O", "O", "O", "O", "O", "O", "O", "O", "O", "O", "O", "O", "O", "O", "Ga", "Ga", "Ga", "Ga", "Ga", "Ga", "Ga", "Ga", "O", "O", "O", "O", "O", "O", "O", "O", "Ga", "Ga", "Ga", "Ga", "Ga", "Ga", "Ga", "Ga", "O", "O", "O", "O", "O", "O", "O", "O", "O", "O", "O", "O", "O", "O", "O", "O", "Ga", "Ga", "Ga", "Ga", "Ga", "Ga", "Ga", "Ga", "O", "O", "O", "O", "O", "O", "O", "O", "Ga", "Ga", "Ga", "Ga", "Ga", "Ga", "Ga", "Ga", "O", "O", "O", "O", "O", "O", "O", "O", "O", "O", "O", "O", "O", "O", "O", "O", "Ga", "Ga", "Ga", "Ga", "Ga", "Ga", "Ga", "Ga", "O", "O", "O", "O", "O", "O", "O", "O", "Ga", "Ga", "Ga", "Ga", "Ga", "Ga", "Ga", "O", "Ga", "O", "O", "O", "O", "O", "O", "O", "Ge", "Rh", "Ge", "Rh", "Ge", "Rh", "Rh", "Rh", "Ge", "Ge", "Ge", "Rh", "Rh", "Rh", "Rh", "Rh", "Rh", "Ge", "Ge", "Ge", "Rh", "Rh", "Rh", "Rh", "Rh", "Rh", "Ge", "Ge", "Ge", "Rh", "Rh", "Rh", "Rh", "Rh", "Rh", "Ge", "Ge", "Ge", "Rh", "Rh", "Rh", "Rh", "Rh", "Rh", "Ge", "Ge", "Ge"], "cartesian_positions_angstrom": [[-6.619, 2.869, -16.125], [-2.491, 2.87, -16.107], [-10.632, 2.838, -15.988], [-6.602, 0.032, -15.396], [-2.517, 0.034, -15.389], [-10.629, 0.124, -15.176], [-0.46, 1.541, -14.662], [-8.65, 1.539, -14.674], [-4.555, 1.522, -14.708], [-4.56, 3.94, -14.547], [-8.588, 3.971, -14.377], [-0.525, 3.973, -14.37], [-10.631, 4.357, -13.325], [-6.633, 2.139, -13.398], [-2.48, 2.141, -13.391], [-6.529, 4.603, -13.299], [-2.592, 4.603, -13.298], [-4.559, 0.188, -12.74], [-1.462, 1.622, -11.08], [-7.65, 1.625, -11.082], [-10.633, 1.76, -11.041], [-4.558, 1.552, -10.97], [-10.632, 4.321, -11.132], [-3.031, 2.887, -10.855], [-6.086, 2.889, -10.857], [-1.469, 4.201, -10.908], [-7.643, 4.206, -10.912], [-4.557, 4.152, -10.864], [-9.099, 2.938, -10.75], [-12.168, 2.935, -10.749], [-1.502, 0.041, -10.062], [-7.61, 0.044, -10.064], [-10.632, 0.13, -10.097], [-4.556, -0.037, -9.94], [-2.998, 0.061, -9.004], [-6.114, 0.062, -9.004], [-9.138, 0.086, -9.044], [-12.126, 0.084, -9.044], [-3.023, 2.862, -8.926], [-6.092, 2.863, -8.927], [-12.135, 2.918, -8.868], [-9.132, 2.92, -8.869], [-4.558, 2.91, -7.889], [-1.529, 2.934, -7.844], [-7.585, 2.935, -7.844], [-10.633, 2.946, -7.794], [-6.081, 5.75, -7.039], [-9.114, 5.766, -7.049], [-3.034, 5.75, -7.039], [0.0, 5.765, -7.049], [-4.557, 4.541, -7.059], [-1.511, 4.552, -7.008], [-7.602, 4.552, -7.007], [-10.633, 4.569, -6.984], [-4.557, 1.337, -6.905], [-1.51, 1.344, -6.895], [-7.603, 1.345, -6.895], [-10.633, 1.343, -6.887], [-3.043, 0.149, -5.071], [-0.004, 0.154, -5.065], [-9.11, 0.154, -5.065], [-6.071, 0.149, -5.071], [-3.038, 2.77, -4.931], [0.0, 2.77, -4.931], [-9.115, 2.77, -4.931], [-6.076, 2.77, -4.931], [-1.519, 1.561, -4.864], [-10.634, 1.561, -4.864], [-7.596, 1.561, -4.864], [-4.557, 1.561, -4.864], [-3.038, 4.38, -4.054], [0.0, 4.38, -4.054], [-9.115, 4.38, -4.054], [-6.076, 4.38, -4.054], [-1.519, 4.423, -3.02], [-10.634, 4.423, -3.02], [-7.596, 4.423, -3.02], [-4.557, 4.423, -3.02], [-1.519, 1.426, -2.931], [-10.634, 1.426, -2.931], [-7.596, 1.426, -2.931], [-4.557, 1.426, -2.931], [0.0, 1.469, -1.897], [-9.115, 1.469, -1.897], [-6.076, 1.469, -1.897], [-3.038, 1.469, -1.897], [-1.519, 4.288, -1.087], [-10.634, 4.288, -1.087], [-7.596, 4.288, -1.087], [-4.557, 4.288, -1.087], [0.0, 3.079, -1.02], [-9.115, 3.079, -1.02], [-6.076, 3.079, -1.02], [-3.038, 3.079, -1.02], [0.0, 5.69, -0.913], [-9.115, 5.69, -0.913], [-6.076, 5.69, -0.913], [-3.038, 5.69, -0.913], [-1.519, 4.504, 0.913], [-10.634, 4.504, 0.913], [-7.596, 4.504, 0.913], [-4.557, 4.504, 0.913], [-1.519, 1.308, 1.02], [-10.634, 1.308, 1.02], [-7.596, 1.308, 1.02], [-4.557, 1.308, 1.02], [0.0, 0.099, 1.087], [-9.115, 0.099, 1.087], [-6.076, 0.099, 1.087], [-3.038, 0.099, 1.087], [-1.519, 2.918, 1.897], [-10.634, 2.918, 1.897], [-7.596, 2.918, 1.897], [-4.557, 2.918, 1.897], [0.0, 2.961, 2.931], [-9.115, 2.961, 2.931], [-6.076, 2.961, 2.931], [-3.038, 2.961, 2.931], [0.0, 5.772, 3.02], [-9.115, 5.772, 3.02], [-6.076, 5.772, 3.02], [-3.038, 5.772, 3.02], [-10.634, 0.006, 4.054], [-7.596, 0.006, 4.054], [-4.557, 0.006, 4.054], [-1.519, 0.006, 4.054], [0.0, 2.826, 4.864], [-9.115, 2.826, 4.864], [-6.076, 2.826, 4.864], [-3.038, 2.826, 4.864], [-10.634, 1.616, 4.931], [-7.596, 1.616, 4.931], [-4.557, 1.616, 4.931], [-1.519, 1.616, 4.931], [-10.626, 4.232, 5.07], [-7.606, 4.235, 5.073], [-4.564, 4.236, 5.076], [-1.509, 4.23, 5.062], [0.003, 3.039, 6.898], [-3.022, 3.056, 6.888], [-6.093, 3.053, 6.901], [-9.118, 3.034, 6.92], [-3.026, 5.643, 6.983], [0.001, 5.626, 6.995], [-6.094, 5.654, 7.016], [-9.116, 5.632, 7.037], [-10.634, 4.429, 7.036], [-1.525, 4.433, 7.041], [-4.563, 4.456, 7.052], [-7.592, 4.434, 7.053], [-0.001, 1.44, 7.81], [-3.018, 1.456, 7.804], [-6.105, 1.467, 7.853], [-9.094, 1.445, 7.866], [-4.543, 1.508, 8.821], [-10.646, 1.435, 8.891], [-1.504, 1.463, 8.885], [-7.602, 1.489, 8.961], [-10.662, 4.297, 9.022], [-4.545, 4.371, 9.017], [-1.525, 4.331, 9.041], [-7.589, 4.331, 9.049], [-9.129, 4.312, 10.018], [-0.014, 4.315, 10.051], [-6.054, 4.422, 10.069], [-3.05, 4.392, 10.08], [-4.537, 1.516, 10.696], [-10.631, 1.423, 10.762], [-1.594, 1.485, 10.785], [-9.192, 0.087, 11.013], [-7.477, 1.551, 10.898], [-6.013, 0.246, 10.959], [-3.05, 0.223, 10.979], [-5.988, 2.803, 10.985], [-3.052, 2.761, 10.991], [-0.004, 2.665, 11.0], [-0.023, 0.098, 11.105], [-9.172, 2.726, 11.016], [-8.601, 5.708, 13.095], [-8.478, 2.389, 13.22], [-0.248, 5.172, 13.181], [-0.366, 2.761, 13.261], [-4.539, 4.824, 13.431], [-6.715, 4.626, 14.212], [-10.362, 4.594, 14.265], [-2.37, 4.638, 14.249], [-2.427, 2.146, 14.426], [-10.537, 2.164, 14.559], [-6.448, 2.197, 14.527], [-4.464, 0.798, 15.044], [-0.328, 0.658, 15.189], [-8.521, 0.696, 15.396], [-4.511, 3.537, 15.775], [-0.364, 3.545, 15.892], [-8.504, 3.456, 16.014], [-6.5, 5.0, 16.629], [-10.514, 5.017, 16.67], [-2.417, 5.031, 16.624], [-6.437, 1.684, 16.917], [-10.551, 1.699, 16.97], [-2.436, 1.718, 16.817], [-8.493, 5.664, 17.972], [-0.406, 5.677, 17.903], [-4.45, 5.681, 17.842], [-8.485, 2.335, 18.24], [-0.441, 2.368, 18.151], [-4.422, 2.374, 18.127], [-6.47, 3.84, 18.83], [-10.524, 3.843, 18.86], [-2.435, 3.851, 18.805], [-6.471, 0.931, 19.654], [-10.524, 0.925, 19.669], [-2.434, 0.948, 19.583], [-8.502, 5.274, 20.37], [-0.387, 5.257, 20.302], [-4.464, 5.264, 20.257], [-8.498, 2.77, 20.629], [-0.381, 2.776, 20.548], [-4.468, 2.784, 20.533], [-6.49, 4.573, 21.581], [-10.51, 4.568, 21.599], [-2.433, 4.612, 21.537], [-6.472, 2.099, 21.848], [-10.524, 2.098, 21.855], [-2.429, 2.135, 21.742]]}, "structure_relaxed_in_r2scan": {"lattice_angstrom": [[0.0, 5.808, 0.0], [-12.153, 0.0, 0.0], [2.134, -2.31, 38.707]], "species": ["Rh", "Rh", "Rh", "Rh", "Rh", "Rh", "Ge", "Ge", "Ge", "Rh", "Rh", "Rh", "Ge", "Rh", "Rh", "Ge", "Ge", "Rh", "O", "O", "O", "O", "O", "Ga", "Ga", "O", "O", "O", "Ga", "Ga", "Ga", "Ga", "Ga", "Ga", "O", "O", "O", "O", "O", "O", "O", "O", "Ga", "Ga", "Ga", "Ga", "Ga", "Ga", "Ga", "Ga", "O", "O", "O", "O", "O", "O", "O", "O", "O", "O", "O", "O", "O", "O", "O", "O", "Ga", "Ga", "Ga", "Ga", "Ga", "Ga", "Ga", "Ga", "O", "O", "O", "O", "O", "O", "O", "O", "Ga", "Ga", "Ga", "Ga", "Ga", "Ga", "Ga", "Ga", "O", "O", "O", "O", "O", "O", "O", "O", "O", "O", "O", "O", "O", "O", "O", "O", "Ga", "Ga", "Ga", "Ga", "Ga", "Ga", "Ga", "Ga", "O", "O", "O", "O", "O", "O", "O", "O", "Ga", "Ga", "Ga", "Ga", "Ga", "Ga", "Ga", "Ga", "O", "O", "O", "O", "O", "O", "O", "O", "O", "O", "O", "O", "O", "O", "O", "O", "Ga", "Ga", "Ga", "Ga", "Ga", "Ga", "Ga", "Ga", "O", "O", "O", "O", "O", "O", "O", "O", "Ga", "Ga", "Ga", "Ga", "Ga", "Ga", "Ga", "O", "Ga", "O", "O", "O", "O", "O", "O", "O", "Ge", "Rh", "Ge", "Rh", "Ge", "Rh", "Rh", "Rh", "Ge", "Ge", "Ge", "Rh", "Rh", "Rh", "Rh", "Rh", "Rh", "Ge", "Ge", "Ge", "Rh", "Rh", "Rh", "Rh", "Rh", "Rh", "Ge", "Ge", "Ge", "Rh", "Rh", "Rh", "Rh", "Rh", "Rh", "Ge", "Ge", "Ge", "Rh", "Rh", "Rh", "Rh", "Rh", "Rh", "Ge", "Ge", "Ge"], "cartesian_positions_angstrom": [[-6.617, 2.927, -16.211], [-2.497, 2.912, -16.194], [-10.633, 2.886, -16.145], [-6.591, 0.095, -15.414], [-2.528, 0.101, -15.413], [-10.634, 0.151, -15.267], [-0.473, 1.577, -14.736], [-8.643, 1.575, -14.745], [-4.556, 1.555, -14.754], [-4.558, 3.988, -14.614], [-8.568, 3.994, -14.459], [-0.549, 3.998, -14.456], [-10.634, 4.366, -13.472], [-6.588, 2.19, -13.441], [-2.527, 2.191, -13.428], [-6.521, 4.642, -13.346], [-2.599, 4.644, -13.348], [-4.56, 0.212, -12.756], [-1.445, 1.646, -11.008], [-7.669, 1.646, -11.008], [-10.634, 1.737, -10.975], [-4.558, 1.552, -10.956], [-10.634, 4.285, -11.014], [-3.016, 2.9, -10.872], [-6.098, 2.898, -10.875], [-1.459, 4.215, -10.874], [-7.656, 4.214, -10.875], [-4.558, 4.14, -10.854], [-9.119, 2.952, -10.719], [-12.149, 2.953, -10.718], [-1.5, 0.053, -10.042], [-7.614, 0.052, -10.042], [-10.634, 0.108, -10.062], [-4.558, -0.041, -9.953], [-3.008, 0.051, -8.977], [-6.107, 0.051, -8.977], [-9.135, 0.084, -8.99], [-12.132, 0.085, -8.99], [-3.024, 2.865, -8.907], [-6.092, 2.865, -8.908], [-12.136, 2.925, -8.82], [-9.131, 2.925, -8.82], [-4.558, 2.918, -7.898], [-1.537, 2.94, -7.838], [-7.578, 2.94, -7.838], [-10.634, 2.951, -7.773], [-6.077, 5.748, -7.041], [-9.111, 5.76, -7.044], [-3.038, 5.749, -7.041], [-0.003, 5.76, -7.044], [-4.558, 4.532, -7.01], [-1.519, 4.547, -6.958], [-7.596, 4.547, -6.958], [-10.634, 4.566, -6.926], [-4.558, 1.342, -6.88], [-1.518, 1.345, -6.866], [-7.597, 1.345, -6.866], [-10.634, 1.342, -6.85], [-3.046, 0.158, -5.039], [-0.007, 0.164, -5.029], [-9.108, 0.164, -5.029], [-6.069, 0.158, -5.039], [-3.038, 2.77, -4.931], [0.0, 2.77, -4.931], [-9.115, 2.77, -4.931], [-6.076, 2.77, -4.931], [-1.519, 1.561, -4.864], [-10.634, 1.561, -4.864], [-7.596, 1.561, -4.864], [-4.557, 1.561, -4.864], [-3.038, 4.38, -4.054], [0.0, 4.38, -4.054], [-9.115, 4.38, -4.054], [-6.076, 4.38, -4.054], [-1.519, 4.423, -3.02], [-10.634, 4.423, -3.02], [-7.596, 4.423, -3.02], [-4.557, 4.423, -3.02], [-1.519, 1.426, -2.931], [-10.634, 1.426, -2.931], [-7.596, 1.426, -2.931], [-4.557, 1.426, -2.931], [0.0, 1.469, -1.897], [-9.115, 1.469, -1.897], [-6.076, 1.469, -1.897], [-3.038, 1.469, -1.897], [-1.519, 4.288, -1.087], [-10.634, 4.288, -1.087], [-7.596, 4.288, -1.087], [-4.557, 4.288, -1.087], [0.0, 3.079, -1.02], [-9.115, 3.079, -1.02], [-6.076, 3.079, -1.02], [-3.038, 3.079, -1.02], [0.0, 5.69, -0.913], [-9.115, 5.69, -0.913], [-6.076, 5.69, -0.913], [-3.038, 5.69, -0.913], [-1.519, 4.504, 0.913], [-10.634, 4.504, 0.913], [-7.596, 4.504, 0.913], [-4.557, 4.504, 0.913], [-1.519, 1.308, 1.02], [-10.634, 1.308, 1.02], [-7.596, 1.308, 1.02], [-4.557, 1.308, 1.02], [0.0, 0.099, 1.087], [-9.115, 0.099, 1.087], [-6.076, 0.099, 1.087], [-3.038, 0.099, 1.087], [-1.519, 2.918, 1.897], [-10.634, 2.918, 1.897], [-7.596, 2.918, 1.897], [-4.557, 2.918, 1.897], [0.0, 2.961, 2.931], [-9.115, 2.961, 2.931], [-6.076, 2.961, 2.931], [-3.038, 2.961, 2.931], [0.0, 5.772, 3.02], [-9.115, 5.772, 3.02], [-6.076, 5.772, 3.02], [-3.038, 5.772, 3.02], [-10.634, 0.006, 4.054], [-7.596, 0.006, 4.054], [-4.557, 0.006, 4.054], [-1.519, 0.006, 4.054], [0.0, 2.826, 4.864], [-9.115, 2.826, 4.864], [-6.076, 2.826, 4.864], [-3.038, 2.826, 4.864], [-10.634, 1.616, 4.931], [-7.596, 1.616, 4.931], [-4.557, 1.616, 4.931], [-1.519, 1.616, 4.931], [-10.626, 4.224, 5.041], [-7.605, 4.225, 5.041], [-4.564, 4.227, 5.043], [-1.511, 4.222, 5.028], [0.001, 3.043, 6.866], [-3.02, 3.058, 6.856], [-6.095, 3.053, 6.873], [-9.116, 3.037, 6.888], [-3.025, 5.647, 6.93], [-0.0, 5.639, 6.944], [-6.096, 5.658, 6.969], [-9.113, 5.646, 6.988], [-10.632, 4.441, 7.034], [-1.52, 4.438, 7.036], [-4.563, 4.46, 7.045], [-7.595, 4.438, 7.054], [-0.001, 1.442, 7.804], [-3.011, 1.452, 7.789], [-6.114, 1.461, 7.849], [-9.093, 1.446, 7.869], [-4.541, 1.503, 8.774], [-10.649, 1.442, 8.856], [-1.505, 1.469, 8.855], [-7.603, 1.494, 8.938], [-10.662, 4.31, 8.978], [-4.546, 4.371, 8.971], [-1.519, 4.34, 8.996], [-7.599, 4.341, 9.014], [-9.138, 4.321, 10.01], [-0.01, 4.331, 10.029], [-6.058, 4.406, 10.042], [-3.046, 4.384, 10.045], [-4.535, 1.51, 10.659], [-10.637, 1.429, 10.746], [-1.576, 1.48, 10.79], [-9.193, 0.106, 10.964], [-7.488, 1.53, 10.934], [-6.002, 0.24, 10.886], [-3.052, 0.222, 10.905], [-5.981, 2.784, 10.918], [-3.046, 2.748, 10.915], [0.003, 2.687, 10.949], [-0.024, 0.123, 11.036], [-9.202, 2.731, 10.966], [-8.569, 5.657, 13.119], [-8.444, 2.394, 13.201], [-0.276, 5.156, 13.238], [-0.392, 2.739, 13.259], [-4.516, 4.851, 13.443], [-6.666, 4.614, 14.237], [-10.377, 4.575, 14.287], [-2.387, 4.601, 14.31], [-2.446, 2.143, 14.456], [-10.532, 2.131, 14.528], [-6.433, 2.198, 14.539], [-4.453, 0.779, 15.084], [-0.352, 0.671, 15.197], [-8.525, 0.688, 15.354], [-4.515, 3.508, 15.904], [-0.351, 3.54, 15.933], [-8.488, 3.462, 16.047], [-6.496, 4.964, 16.649], [-10.508, 4.996, 16.677], [-2.417, 4.985, 16.683], [-6.457, 1.633, 16.938], [-10.539, 1.666, 16.968], [-2.422, 1.68, 16.866], [-8.486, 5.676, 17.961], [-0.404, 5.666, 17.925], [-4.453, 5.656, 17.881], [-8.495, 2.323, 18.234], [-0.417, 2.358, 18.159], [-4.431, 2.334, 18.164], [-6.479, 3.803, 18.831], [-10.517, 3.803, 18.84], [-2.431, 3.801, 18.842], [-6.47, 0.902, 19.676], [-10.525, 0.87, 19.689], [-2.43, 0.925, 19.611], [-8.498, 5.228, 20.348], [-0.393, 5.25, 20.323], [-4.46, 5.264, 20.288], [-8.502, 2.751, 20.615], [-0.381, 2.774, 20.561], [-4.472, 2.79, 20.557], [-6.481, 4.545, 21.582], [-10.512, 4.534, 21.594], [-2.437, 4.603, 21.553], [-6.475, 2.077, 21.85], [-10.531, 2.067, 21.847], [-2.426, 2.126, 21.754]]}}], "notes_on_the_results": {"notes": ["at electron barriers under 0.31 eV the Fermi level is inside r²SCAN's own conduction band, whose electrons may hold the barrier up", "the search could add or remove atoms at the chemical potentials given, as if from a reservoir, and the interface energy includes what that gained; had the two crystals been their only source, with pure elements left over, the same cells would give 2.15 J/m², or less if those elements reacted in turn", "the valence edge is the highest level on the k-mesh, without spin–orbit coupling, so the gap and the hole barrier may be a little over this method's converged values"]}, "run_times": ["structure search with the learned potential PET-MAD, 2 runs (162 to 225 atoms): 838 to 1,592 s each on 16 vCPUs (AMD EPYC).", "r²SCAN relaxation (225 atoms): 615 s on 16 vCPUs (Intel Xeon).", "r²SCAN single point (225 atoms): 1,335 s on 16 vCPUs (AMD EPYC)."]}